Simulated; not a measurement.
{"formula": "Cs2KEuF6", "space_group": "P-1", "property": "relaxed structure and formation energy", "method": {"name": "r²SCAN", "program": "dft", "known_error": "On oxides and halides in our tests, it missed measured formation enthalpies by 0.07 eV per atom and volumes by 1% on average. Its competing phases and elements may have used any of our builds. Put on one zero, their energies agreed within 0.13 meV per atom in nine of ten, but about one magnetic run in fifty ended in another state."}, "notes": ["A learned potential took the relaxation's first steps, and DFT finished it. No distortion of lower symmetry was looked for, except any that an order of spins or orbitals brings, so the crystal may be unstable against one.", "The hull is built from a list of measured and predicted phases of these elements, in the same method. Most of those were relaxed by a learned potential and then loosely by DFT, which in a few left the potential's cell as it was.", "A label such as F1 counts that element's sites, in the structure's order.", "r²SCAN puts Eu's filled 4f levels too high, which narrows the gap of a compound of divalent Eu or closes it, and its volume can be 5% too small. It also binds trivalent Eu too weakly, by about 0.6 eV for each Eu atom beyond its usual error, in our test against measurement.", "Beside the open 4f shell of trivalent Ce, Eu or Yb, the gap in r²SCAN usually opens at the 4f levels, and was 4 to 8 times too narrow in our tests on five oxides.", "r²SCAN can choose the wrong magnetic order, or give one to a crystal that really has none."], "caution": "Some of these results are doubtful; see the notes after them.", "values": {"formation_energy_eV_per_atom": -3.384, "energy_above_hull_meV_per_atom": 0, "cohesive_energy_eV_per_atom": 4.35, "band_gap_eV": 0.98, "gap_is_direct": false, "least_direct_gap_eV": 1.0, "density_g_per_cm3": 4.4, "volume_Å3_per_atom": 21.54, "magnetic_order": "ferromagnetic", "kind_of_order_is_decided_in_this_method": false, "net_moment_μB_per_formula_unit": 6.0, "dimensions_of_bonding": 3, "is_polar": false, "nearest_neighbours_Å": {"Eu–F": 2.23, "K–F": 2.58, "Cs–F": 3.03}, "neighbours": {"Cs": "12 F at 3.03 to 3.78 Å [distorted CsF₁₂ cuboctahedron]", "K": "6 F (2 at 2.58 and 4 at 2.59 Å) [KF₆ octahedron]", "Eu": "6 F at 2.23 Å [EuF₆ octahedron]", "F1": "1 Eu at 2.23 Å, 1 K at 2.58 Å and 3 Cs (1 at 3.03, 1 at 3.16 and 1 at 3.61 Å)", "F2": "1 Eu at 2.23 Å, 1 K at 2.59 Å and 4 Cs at 3.17 to 3.57 Å", "F3": "1 Eu at 2.23 Å, 1 K at 2.59 Å and 4 Cs (2 at 3.08 to 3.15 and 2 at 3.60 to 3.71 Å)"}, "lowest_mixture_of_other_formulas": [{"formula": "Cs3EuF6", "space_group": "P2_1/c", "share_of_atoms": 0.5, "formation_energy_eV_per_atom": -3.356, "structure_is_by_analogy": true}, {"formula": "K2EuF5", "space_group": "Pnma", "share_of_atoms": 0.4, "formation_energy_eV_per_atom": -3.519, "structure_is_from": "the Materials Project"}, {"formula": "CsF", "space_group": "Fm-3m", "share_of_atoms": 0.1, "formation_energy_eV_per_atom": -2.856, "structure_is_from": "the Materials Project"}], "energy_above_that_mixture_meV_per_atom": -12}, "structure": {"cell": {"a": 6.727, "b": 6.672, "c": 6.766, "alpha": 120.16, "beta": 119.48, "gamma": 90.26}, "sites": [["Cs", "2i", 0.2527, 0.7442, 0.4982], ["K", "1a", 0, 0, 0], ["Eu", "1e", 0.5, 0.5, 0], ["F", "2i", 0.2108, 0.2998, 0.9714], ["F", "2i", 0.2948, 0.2831, 0.5377], ["F", "2i", 0.305, 0.767, -0.0115]], "relaxed_in": "r²SCAN", "before_relaxation": {"source": "a guess, made by putting other elements into another crystal's structure, and relaxing or resizing it with learned potentials", "space_group": "P-1", "cell": {"a": 6.694, "b": 6.701, "c": 6.721, "alpha": 119.85, "beta": 119.72, "gamma": 90.02}, "sites": [["Cs", "2i", 0.2546, 0.7427, 0.499], ["K", "1a", 0, 0, 0], ["Eu", "1e", 0.5, 0.5, 0], ["F", "2i", 0.2127, 0.2985, 0.973], ["F", "2i", 0.2835, 0.2906, 0.5359], ["F", "2i", 0.3172, 0.7792, 0.0093]]}}, "notes_on_the_results": {"notes": ["The lowest orders that were compared lie within 1 meV per magnetic atom of each other, so in this method the crystal would order only below about 10 K, if at all, unless other pairs of spins couple more strongly.", "The formation energy is relative to bcc Cs, bcc K, distorted bcc Eu (antiferromagnetic in r²SCAN) and F₂ molecules.", "Another structure of this formula, one built by analogy with a form of Cs₂KPrF₆, in space group Fm-3m, lies 5 meV per atom above the crystal, which counts as a tie, and has nearly the same volume.", "Its Eu has a moment of about 6 μB, which marks it as trivalent, or nearly so. The real trivalent ion has no moment in its ground state, since its orbital moment, which is left out here, cancels its spin. r²SCAN also puts its one empty majority-spin 4f level at or just above the Fermi level, which closes any real gap or makes it far too narrow.", "The magnetic order is undecided, since the lowest states are too close to rank with confidence.", "The band gap is indirect, from Γ to the zone-boundary point k = (0, 0.5, 0). Both edges of the gap belong to the majority spin. The least direct gap within one spin lies at the zone-boundary point k = (0, 0.5, 0). Here k is in the reciprocal axes of the conventional cell."]}, "run_times": {"relaxation_and_ground_state": ["The learned potential PET-OMat, first guess at the structure, which DFT may not use (10 atoms): 13 s on 4 vCPUs (AMD EPYC).", "r²SCAN single point, 7 runs (10 atoms, spin-polarised): from 21 s (60 k-points, light settings) to 36 s (48 k-points) on 4 vCPUs (Intel Xeon), summing to 3.6 min.", "r²SCAN single point, 9 runs (spin-polarised): from 7 s (20 atoms, 32 k-points, light settings) to 27 s (20 atoms, 108 k-points) on 16 vCPUs, summing to 2.4 min.", "r²SCAN relaxation (10 atoms, 108 k-points, spin-polarised, 7 steps): 28 s on 16 vCPUs (Intel Xeon).", "r²SCAN single point with band energies, 2 runs (10 atoms, 6×6×6 k-mesh, spin-polarised): 16 s (bands at 51 k-points) and 60 s (bands at 261 k-points) on 16 vCPUs.", "Together these used 80 vCPU-minutes."]}}